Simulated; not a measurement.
{"subject": "Segregation of Al to the coherent interface of Rh(111) with Ru(0001)", "series": ["Guests at the coherent interface of Rh(111) with Ru(0001), in which the guest changes", "Al at the interfaces of Rh (fcc), in which the other material or the faces that meet changes"], "method": "Plane-wave PAW r²SCAN, at a cutoff of 450 eV, with no spin–orbit coupling, zero-point energy or entropy. The periodic cell has 132 sites and one guest for every 0.75 nm² of the interface, 9.3 Å from its images. Its size is fixed, and its second interface, whose atoms are held, is 15.4 Å away across the Rh. The learned potential PET-MAD proposed forms at the interface from 16 starts. r²SCAN relaxed 2 of those forms, mostly the likeliest to be lowest. The perfect crystal, in a cell of 108 sites, was searched likewise. The starts had the guest both on sites and in holes, and an atom that it replaces goes to the perfect crystal. A guest beside a vacancy wasn't tried, and a large one may lie lower there. Nor was it tried on the sites of the Ru or inside that, where it may lie lower. Relaxations ran to 0.015 eV/Å, looser than the program's default, on 6 k-points with a Gaussian smearing of 0.25 eV. Each energy is a single point on 33 k-points, at a smearing of 0.15 eV, with a search for lower electronic states, extrapolated to no smearing. In those the program solves a few k-points and interpolates to the rest, which isn't its default, and the search's trials take a coarser mesh. The other cells' meshes are about as dense. The other methods are such single points on r²SCAN's lowest structures, scaled to their own volume of Rh: PBEsol (360 eV, lengths × 0.9943) and RPBE (360 eV, lengths × 1.0142). Neighbours are an element's atoms up to 1.25 times as far as its nearest. A segregation energy is a form's energy less that of the guest's lowest form in the perfect crystal, so a negative one means that the interface binds it. Whether the guest would dissolve or precipitate isn't tested.", "known_errors": "In our tests on 6 cases at interfaces, twice the area moved the lowest segregation energy by 0.04 eV on average (8% of the mean size, and at most 0.11 eV), and the change in the work of separation by 0.07 eV on average (8% of the mean size, and at most 0.18 eV). Harder searches on other potentials found a form over 0.05 eV lower, in the bulk or at the interface, in none of 20 random cases, and on the faces in 4 of 20. None of those tests had a compound wire or SiO2. ", "lab_check": "Too few measurements could be compared to pass or fail our segregation energies at interfaces. Against the only one, a loosely measured enthalpy at Al's interface with Al₂O₃, r²SCAN bound the guest too weakly, by 57% of the measured size.", "clean_interface": {"method": "r²SCAN", "surface_cells_of_wire_and_partner": [1, 1], "angle_between_their_shortest_lattice_vectors_deg": 0.0, "wire_strain_percent": 0, "partner_principal_strains_percent": [-0.6, -0.6], "wire_thickness_A": 15.4, "partner_thickness_A": 8.5, "wire_atoms_in_a_full_layer": 12, "wire_atoms_added_at_the_interface": 0, "wires_outer_layers": [{"atoms": 12, "spacing_from_the_partners_first_layer_A": 2.16}], "pairs_across_the_interface": {"Rh-Ru": {"shortest_A": 2.66, "within_3.46_A": {"pairs_per_nm2": 48.0, "mean_A": 2.66}}}, "work_of_separation_J_m2": 5.1, "work_of_parting_one_layer_within_the_wire_J_m2": 4.34, "found_by": "learned potentials' searches over translations and the number of the wire's atoms, with the lowest forms relaxed in r²SCAN. The orientation and termination were chosen, and the interface was kept sharp."}, "in_the_perfect_crystal": [{"form": "in place of Rh", "r²SCAN": {"site_without_the_guest": {"neighbours": "12 Rh at a mean 2.69 Å", "Voronoi_volume_A3": 13.7}, "guest_to_neighbours_A": {"Rh": [2.68, 2.68, 2.68, 2.68, 2.68, 2.68, 2.68, 2.68, 2.68, 2.68, 2.68, 2.68]}, "guest_Voronoi_volume_A3": 13.6, "largest_move_of_the_host_A": 0.01, "guest_Bader_charge_e": 2.13}}], "at_the_interface": [{"form": "in place of Rh, 3.3 Å from the plane", "such_places_per_nm2": 15.99, "r²SCAN": {"site_without_the_guest": {"neighbours": "12 Rh at a mean 2.70 Å", "Voronoi_volume_A3": 13.8}, "guest_to_neighbours_A": {"Rh": [2.67, 2.67, 2.67, 2.67, 2.67, 2.67, 2.68, 2.68, 2.68, 2.72, 2.72, 2.72]}, "guest_Voronoi_volume_A3": 13.7, "largest_move_of_the_host_A": 0.02, "guest_Bader_charge_e": 2.09, "segregation_energy_eV": 0.05}}, {"form": "in place of Rh, 1.1 Å from the plane", "such_places_per_nm2": 15.99, "r²SCAN": {"site_without_the_guest": {"neighbours": "3 Ru at a mean 2.66 Å and 9 Rh at a mean 2.70 Å", "Voronoi_volume_A3": 13.7}, "guest_to_neighbours_A": {"Rh": [2.64, 2.65, 2.65, 2.67, 2.67, 2.67, 2.67, 2.67, 2.68], "Ru": [2.74, 2.75, 2.75]}, "guest_Voronoi_volume_A3": 13.7, "largest_move_of_the_host_A": 0.02, "guest_Bader_charge_e": 2.1, "segregation_energy_eV": 0.44}}], "lowest_form": {"segregation_energy_eV": {"r²SCAN": 0.05, "PBEsol": 0.02, "RPBE": 0.04}, "agreement": "In r²SCAN, PBEsol and RPBE the value is within 0.05 eV of zero."}, "cohesion": {"method": "The cell is parted between its two materials by 13 Å of vacuum, with a dipole correction, and relaxed. The change in the work of separation is the guest's energy on the faces less that in its lowest form at the interface (Rice and Wang's measure), so a positive one strengthens it and a negative one embrittles it. This is ideal brittle parting, with no plasticity, and it matters only as far as the guest gathers there. r²SCAN relaxed 4 of the potential's forms on the faces. The two materials stay joined at the cell's second interface.", "lab_check": "This sort missed its lab check, of the sign of a guest's effect on adhesion. With the guest in the lowest form that counted on either face, r²SCAN (in some cases r²SCAN+rVV10) had the right sign in 12 of 13 cases where it lowers a measured adhesion, and in 6 of 11 where it raises one (3 of 11 before we found values on oxides' faces unsound, and stopped counting them). With the guest kept on the wire's face those were 9 of 13 and 9 of 11. Most of the measurements are loose, and a bare face can be far more reactive than a real one.", "doubts": ["Some of these results are doubtful; see the notes after them."], "with_the_guest_on_the_face_of_the_wire": {"form": "in place of Rh, 2.1 Å beneath the outermost plane of the face of Rh", "r²SCAN": {"site_without_the_guest": {"neighbours": "12 Rh at a mean 2.68 Å", "Voronoi_volume_A3": 13.5}, "guest_to_neighbours_A": {"Rh": [2.61, 2.61, 2.61, 2.67, 2.67, 2.67, 2.67, 2.67, 2.67, 2.69, 2.69, 2.69]}, "guest_Voronoi_volume_A3": 13.3, "largest_move_of_the_host_A": 0.03, "guest_Bader_charge_e": 2.18, "change_in_work_function_eV": -0.05, "segregation_energy_eV": -0.28}, "change_in_work_of_separation_eV_per_guest": {"r²SCAN": -0.33, "PBEsol": -0.27, "RPBE": -0.29}, "at_this_coverage": {"r²SCAN": {"J_m2": -0.07, "percent_of_the_clean_work": -1.4}}, "agreement": "The methods agree on the sign. In r²SCAN, PBEsol and RPBE it lowers the work of separation of the interface. They span 0.06 eV, or 18% of the largest."}, "with_the_guest_on_the_face_of_the_other_material": {"form": "added, 1.9 Å beyond the outermost plane of the face of Ru", "r²SCAN": {"guest_to_neighbours_A": {"Ru": [2.46, 2.46, 2.47]}, "largest_move_of_the_host_A": 0.09, "guest_Bader_charge_e": 1.14, "change_in_work_function_eV": -0.42, "segregation_energy_eV": 1.34}, "change_in_work_of_separation_eV_per_guest": {"r²SCAN": 1.29, "PBEsol": 1.2, "RPBE": 1.3}, "at_this_coverage": {"r²SCAN": {"J_m2": 0.28, "percent_of_the_clean_work": 5.4}}, "agreement": "The methods agree on the sign. In r²SCAN, PBEsol and RPBE it raises the work of this parting, which isn't the easiest. They span 0.10 eV, or 8% of the largest."}, "notes_on_the_results": {"doubts": ["In r²SCAN, on the faces, the cell without the guest is magnetic, which may be an artefact.", "The clean Rh parts more easily within itself, so this isn't where the joint would break, and its own atoms may also gain by staying on the other face."]}}, "structure": {"about": "The lowest form at the interface, relaxed in r²SCAN, in Å, from the guest outwards. The interface is normal to z.", "cell": [[8.062, 4.654, 0.0], [-8.062, 4.654, 0.0], [1.344, -0.776, 23.932]], "atoms": "Al 0.00 0.00 0.00; Rh -2.67 0.00 0.00; Rh 2.67 0.00 0.00; Rh -1.34 2.31 0.00; Rh 1.34 2.32 0.00; Rh 1.34 -2.31 0.00; Rh -1.34 -2.31 0.00; Rh 0.00 -1.54 -2.19; Rh 1.34 0.77 -2.19; Rh -1.34 0.78 -2.19; Rh 0.00 1.55 2.23; Rh 1.35 -0.78 2.23; Rh -1.35 -0.78 2.23; Rh 2.68 -1.55 -2.19; Rh -2.69 -1.55 -2.19; Rh 0.00 3.10 -2.19; Rh 2.68 1.55 2.23; Rh -2.69 1.55 2.23; Rh 0.00 -3.10 2.23; Rh 1.34 -0.77 -4.38; Rh -1.34 -0.77 -4.39; Rh -1.34 -3.88 -2.19; Rh 0.00 1.55 -4.39; Rh 4.03 0.78 -2.19; Rh 4.03 2.33 0.00; Rh -4.03 2.33 0.00; Rh 0.00 -4.65 0.00; Rh -2.69 3.10 -2.19; Rh -4.03 0.78 -2.19; Ru 0.00 -1.55 4.40; Ru -1.34 0.78 4.40; Ru 1.35 0.78 4.40; Rh 1.34 3.88 2.23; Rh 4.03 -0.78 2.23; Rh 2.69 -3.10 2.23; Rh -4.03 -0.78 2.23; Rh 5.37 0.00 0.00; Rh -5.37 0.00 0.00; Ru -2.68 -1.55 4.40; Ru 2.69 -1.55 4.40; Ru 0.00 3.10 4.40; Rh 0.00 -3.11 -4.40; Rh 2.69 1.56 -4.40; Rh -2.69 1.56 -4.40; Rh 4.03 -0.77 -4.38; Rh 1.34 3.87 -4.38; Rh -2.68 -3.10 -4.38; Rh -4.03 -0.77 -4.38; Rh -1.35 3.87 -4.38; Rh -5.37 -1.55 -2.19; Ru -1.34 -3.87 4.39; Ru 1.34 -3.87 4.39; Ru -4.03 0.78 4.39; Ru 4.03 0.78 4.39; Rh 5.37 1.55 2.23; Rh 0.00 0.00 -6.58; Ru -1.34 -0.77 6.51; Ru 1.34 -0.77 6.51; Ru 0.00 1.55 6.51; Rh -1.34 2.33 -6.58; Rh 1.34 2.33 -6.58; Rh 2.69 0.00 -6.58; Rh 1.34 -2.33 -6.58; Rh -2.69 0.00 -6.58; Rh -1.34 -2.33 -6.58; Rh -5.38 1.55 -4.38; Rh -6.72 0.78 -2.19; Ru -5.38 -1.55 4.39; Ru 5.38 -1.55 4.39; Rh 6.72 -0.77 2.23; Ru 0.00 -3.10 6.51; Ru 2.69 1.55 6.51; Ru -2.69 1.55 6.51; Ru -4.03 -0.78 6.51; Ru 2.69 -3.10 6.51; Ru 4.03 -0.78 6.51; Rh 4.03 2.33 -6.58; Rh -4.03 2.33 -6.58; Rh 5.37 0.00 -6.58; Rh -5.38 0.00 -6.58; Ru 5.37 1.55 6.51; Ru 0.00 -1.55 8.65; Ru -1.34 0.78 8.65; Ru 1.34 0.78 8.65; Rh 1.34 0.78 -8.77; Rh 0.00 -1.55 -8.77; Rh -1.34 0.78 -8.77; Ru -2.69 -1.55 8.65; Ru 2.69 -1.55 8.65; Ru 0.00 3.11 8.65; Rh 0.00 3.10 -8.77; Rh 2.69 -1.55 -8.77; Rh -2.69 -1.55 -8.77; Ru -6.72 -0.77 6.51; Ru 6.72 -0.77 6.51; Ru -1.34 -3.88 8.65; Ru 1.34 -3.88 8.65; Ru -4.03 0.78 8.65; Ru 4.03 0.78 8.65; Rh 4.03 0.78 -8.77; Rh -4.03 0.78 -8.77; Rh -2.69 3.10 -8.77; Ru -5.37 -1.55 8.65; Ru 5.38 -1.55 8.65; Rh -8.06 0.00 -6.57; Rh -5.38 -1.55 -8.77; Ru 0.00 1.55 10.77; Ru 1.34 -0.78 10.77; Ru -1.34 -0.78 10.77; Rh 6.72 0.78 -8.77; Rh -6.72 0.78 -8.77; Rh 0.00 1.55 -11.00; Rh 1.34 -0.78 -11.00; Rh -1.34 -0.78 -11.00; Ru 2.69 1.55 10.77; Ru -2.69 1.55 10.77; Ru 0.00 -3.10 10.77; Rh 2.69 1.55 -11.00; Rh -2.69 1.55 -11.00; Rh 0.00 -3.10 -11.00; Ru 1.34 3.88 10.77; Ru -4.03 -0.78 10.77; Ru 4.03 -0.78 10.77; Ru 2.69 -3.10 10.77; Rh 1.34 3.88 -11.00; Rh -1.34 3.88 -11.00; Rh 4.03 -0.78 -11.00; Rh -4.03 -0.78 -11.00; Ru 5.37 1.55 10.77; Rh 5.37 1.55 -11.00; Rh -5.37 1.55 -11.00; Ru 6.72 -0.78 10.77"}, "run_times": ["relaxations with the learned potential PET-MAD, which propose the guest's sites, 3 runs (108 to 132 atoms): 85 to 191 s each on 16 vCPUs (AMD EPYC).", "r²SCAN relaxation, 7 runs (108 to 132 atoms): 100 to 624 s each on 8 vCPUs (AMD EPYC, Intel Xeon).", "r²SCAN single point, with a search for lower electronic states, in the DFT code, 2 runs (108 to 132 atoms): 33 to 122 s each on one H200.", "r²SCAN single point, with a search for lower electronic states, in the DFT code, 4 runs (108 to 132 atoms): 384 to 1,476 s each on 16 vCPUs (AMD EPYC, AMD EPYC 9755, Intel Xeon).", "PBEsol stresses of the perfect crystal, for its lattice, in the DFT code (1 atoms): 6 s on 16 vCPUs (AMD EPYC).", "PBEsol single point, with a search for lower electronic states, in the DFT code, 2 runs (108 atoms): 144 to 187 s each on 8 vCPUs (AMD EPYC).", "RPBE stresses of the perfect crystal, for its lattice, in the DFT code (1 atoms): 5 s on 16 vCPUs (AMD EPYC).", "RPBE single point, with a search for lower electronic states, in the DFT code, 2 runs (108 atoms): 247 to 301 s each on 8 vCPUs (AMD EPYC).", "PBEsol single point, with a search for lower electronic states, in the DFT code, 3 runs (132 atoms): 291 to 584 s each on 16 vCPUs (AMD EPYC 9R45, Intel Xeon).", "RPBE single point, with a search for lower electronic states, in the DFT code, 3 runs (132 atoms): 568 to 1,697 s each on 16 vCPUs (Intel Xeon, Intel Xeon 6975P-C).", "r²SCAN relaxation (132 atoms): 20 s on one H200.", "r²SCAN relaxation, 5 runs (132 to 133 atoms): 279 to 953 s each on 16 vCPUs (AMD EPYC, Intel Xeon).", "r²SCAN single point, with a search for lower electronic states, in the DFT code, 3 runs (132 to 133 atoms): 1,843 to 2,368 s each on 32 vCPUs (AMD EPYC, Intel Xeon).", "PBEsol single point, with a search for lower electronic states, in the DFT code (132 atoms): 1,099 s on 32 vCPUs (AMD EPYC 9755).", "RPBE single point, with a search for lower electronic states, in the DFT code (132 atoms): 885 s on 32 vCPUs (Intel Xeon).", "PBEsol single point, with a search for lower electronic states, in the DFT code (133 atoms): 39 s on one H100.", "RPBE single point, with a search for lower electronic states, in the DFT code (133 atoms): 42 s on one H100."]}